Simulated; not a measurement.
{"formula": "CaCoGe2O6", "space_group": "C2/c", "property": "electronic permittivity and Born charges", "method": {"name": "HSE06 perturbation theory, with the ions held, on the structure from r²SCAN+U (U = 2.3 eV on Co), in its magnetic order", "program": "dft", "known_error": "In our tests of HSE06 on 15 magnetic insulators, beside four in which it gave no value or didn't finish, the electronic permittivity was typically 6% from the measured one, and no crystal's mean error was much over 10%, except in two compounds of Eu, whose values were 20 and 51% too high."}, "notes": ["The indices and the reflectance, at normal incidence, hold well below the gap and above the vibrations, and the polarisability is by Clausius and Mossotti's relation. A single permittivity is a mean over directions, and the single index and the reflectance follow from the mean electronic permittivity. The principal indices are listed lowest first, and the birefringence is their spread.", "Tensors have x along a and y in the plane of a and b, and a Born tensor is that of the atom at its site's listed position, with a row for each direction of the field. An element's sites are numbered in the structure's order.", "The structure's stability wasn't tested in HSE06.", "The remaining notes are on the crystal's structure and ground state.", "In our tests on oxides, the gap in r²SCAN with a U missed measured ones by 0.5 eV on average, and was about as often too wide as too narrow.", "r²SCAN+U can choose the wrong magnetic order, or give one to a crystal that really has none."], "structure": {"cell": {"a": 10.163, "b": 8.946, "c": 5.452, "beta": 105.04}, "sites": [["Ca", "4e", 0, 0.1964, 0.25], ["Co", "4e", 0, 0.5907, 0.25], ["Ge", "8f", 0.2154, 0.0984, 0.7717], ["O", "8f", 0.1089, 0.4072, 0.1362], ["O", "8f", 0.1367, 0.2631, 0.6553], ["O", "8f", 0.1413, 0.0293, 0.0144]], "relaxed_in": "r²SCAN+U (U = 2.3 eV on Co)", "starting_structure": "a calculated one from the Materials Project"}, "values": {"electronic_permittivity": 3.37, "refractive_index": 1.84, "principal_refractive_indices": [1.819, 1.829, 1.86], "birefringence": 0.04, "reflectance_below_the_gap": 0.087, "electronic_polarisability_Å3_per_formula_unit": 12.6, "electronic_permittivity_tensor": [[3.39, 0, 0.07], [0, 3.34, 0], [0.07, 0, 3.38]], "born_charges_e": [{"site": "Ca", "mean": 2.47, "tensor": [[2.43, 0, 0.09], [0, 2.39, 0], [0.11, 0, 2.59]]}, {"site": "Co", "mean": 2.32, "tensor": [[2.49, 0, 0.07], [0, 2.34, 0], [0.04, 0, 2.14]]}, {"site": "Ge", "mean": 3.33, "tensor": [[3.17, -0.29, 0.01], [0.16, 3.25, -0.16], [0.01, 0.04, 3.55]]}, {"site": "O1", "mean": -1.88, "tensor": [[-2.24, 0.15, -0.25], [0.04, -1.68, -0.08], [-0.26, 0.01, -1.72]]}, {"site": "O2", "mean": -1.85, "tensor": [[-1.76, 0.5, -0.15], [0.47, -2.06, 0.14], [-0.11, -0.04, -1.73]]}, {"site": "O3", "mean": -1.99, "tensor": [[-1.63, -0.17, 0.31], [-0.11, -1.89, 0.6], [0.29, 0.68, -2.46]]}]}, "ground_state": {"method": "r²SCAN+U", "program": "dft", "energy_above_hull_meV_per_atom": 0, "magnetic_order": "antiferromagnetic"}, "run_times": {"this_property": ["HSE06 single point (40 atoms, 12 k-points, spin-polarised): 8.1 min on 16 vCPUs (AMD EPYC).", "HSE06 DFPT permittivity and Born charges with their ground state (40 atoms, 12 k-points, further k-points of its own for the field's response, spin-polarised): 13 min on 32 vCPUs (AMD EPYC).", "Together these used 8.8 vCPU-hours."]}}